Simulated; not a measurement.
{"property": "capture of carriers at a defect's level", "host": "silicon", "formula": "Si", "space_group": "Fd-3m", "defect": "an interstitial As", "symbol": "As_i", "level": "(+3/+2)", "method": "Every value is calculated by DFT, and not measured, in our plane-wave PAW DFT code. Each is under its method's name: the screened hybrid HSE06; DD-r²SCAN, which is r²SCAN with a share of 1/ε∞ = 0.089 of unscreened exact exchange; the middle-range hybrid HISS; or plain r²SCAN, whose gap is too narrow. The cell has 216 sites, on r²SCAN's lattice, with a shifted 2×2×2 k-mesh and smooth cutoffs centred on 300 eV (HSE06 and HISS) and 390 eV (DD-r²SCAN and r²SCAN). Each charge's start came from a search of many sites, shapes and spins in r²SCAN and HSE06. HSE06 relaxed those starts. To find two states that a downhill path joins, one charge's structure is then given the other charge and relaxed. Each method relaxed both states at those spins, and followed each along the line through the minima, with closed shells kept unpolarised. Lower electronic states were searched for at both minima's structures, and not at the other points. The points take a looser SCF tolerance than the default, which moved a test's energy by under 0.2 meV. Where the carrier leaves its orbital on the defect, the difference of the two curves is extended as a straight line. Levels have Kumagai and Oba's correction (Phys. Rev. B 89, 195205), and count from that method's own band edges. Cross-sections follow Alkauskas, Yan and Van de Walle (Phys. Rev. B 90, 075202), on each method's anharmonic curves. All take HSE06's electron–phonon coupling with the bands within 26 meV of the edge, uncorrected for the cell's charge, and a point charge's Sommerfeld factor at HSE06's harmonic mean mass. That analysis is by our own code. There is no spin–orbit coupling, dispersion term, vibrational entropy or narrowing of the gap by vibrations.", "lab_check": {"result": "This kind missed most of the marks that were set before it was compared with measurements. Only its levels passed. The figures are HSE06's, mostly for Si, Ge and GaN, and no gate oxide or silicon nitride was checked.", "levels": "Passed in HSE06 and DD-r²SCAN, and missed in the other two. 55 of 57 were found, and missed by 0.13 eV on average (10% of the gap), and by up to 0.67. DD-r²SCAN's missed by 0.13, HISS's by 0.18 and r²SCAN's by 0.28. Differences within a host missed by 0.14 eV, which is 90% of their mean size, though those over 0.2 eV had the right sign in 93% of pairs. The only three in oxides (Ga₂O₃ and ZnO) were all about 0.4 eV too shallow (34 to 71% of their depth). HSE06's gaps of GaN and AlN are 8% too narrow, and the other hybrids' 5 to 16% too wide. Oxides' gaps may be further off.", "relaxation_energies": "Missed. 20 were too large by 0.17 eV on average (53% of the measured mean), as an offset and not a factor, and the other hybrids' were larger still. In GaN about 0.07 eV of that comes from how the measured ones are defined. Changes within a host were good to 28%, and those over 0.1 eV had the right sign in 96% of pairs. Ten phonon energies were 37% too low, largely as they leave out the ions beyond the cell.", "light": "Missed. All 16 energies were too low, by 0.45 eV on average (17%; DD-r²SCAN's missed by 12% and HISS's by 11%) and by up to 1.3 in ZnO, though changes over 0.2 eV within a host all had the right sign. Ten widths in GaN were within 11% on average, but their order was unreliable.", "cross_sections": "Missed badly. 30 of 44 got a value. The 16 that release under three times their relaxation energy were off by a median factor of 10, and by up to 10⁵. The other 14 were off by a median factor of about 6,000, and by up to 10¹⁰ or more, nearly all too low, as were all 7 at attractive centres.", "barriers": "Missed. The cross-sections' own had a value for only 11, which missed by 0.02 eV on average, or as much as their size. Of the 16 classical barriers on the curves, 8 were under 0.1 eV, and the rest were 0.12 to 2.3 eV. So a high barrier or a small cross-section here doesn't show that the real capture is slow."}, "known_error": "A random sample, of 69 levels of 25 defects, was repeated in HSE06 in a cell about twice as large, at one k-point. In gaps over 2 eV the levels moved by 0.3% of the gap on average, the relaxation energies by 1.5% of their mean and the barriers by 5% of theirs. In narrower gaps those were 1.3%, 7% and 27%, the last mostly in a few cases. Cross-sections typically moved under twofold, but at worst by over 10⁵ (in Ge). By the later, fuller set of those repeats, about one in nine distances between the minima, and one in seven Huang–Rhys factors, moved by 10% or more. Searching 26 crossings in all coordinates changed their barriers by about 20% of their mean, and lowered 5 by over 0.1 eV. In a small cell, VASP's HSE06 repeated 172 sums of the two relaxation energies to 0.3% of their mean in the wider gaps, and to 0.5% in the narrower. In one more it ended in another electronic state, and was 55% higher. A barrier that rests on an extended curve is rough. Searching 47 defects again, with three times the random moves, found a state that was over 0.1 eV lower at 5 of their 154 stable charges (3%), all in oxides.", "definitions": "Q is the mass-weighted distance along the straight line from the higher charge's minimum (x = 0) to the lower's (x = 1). A charge's relaxation energy is its energy at the other's structure above its own minimum. Its phonon energy is from the cell's curvature along Q about that minimum, and its Huang–Rhys factor counts the phonons in its relaxation. A barrier on the curves is the least classical energy at which the two states meet, with the carrier at its band's edge. Tunnelling or a crossing off the line can make a real activation energy far lower, and a repulsive centre's field adds to it. Marcus's is (released − λ)²/4λ, for the mean relaxation energy λ, where the two are within twofold. A capture is inverted if it releases more than the final charge's relaxation energy. Light's energies are vertical ones, between the level and that band's edge. They're given where they lie in the gap and both charges keep the carrier on the defect, and don't show that it glows. A width is at half height, for a Gaussian. It takes one vibration along the line for all those in the cell, and so is narrower than they would give wherever soft and stiff ones both take part. A cross-section is for direct capture by many phonons alone, into one final structure, and is the coefficient over √(3kT/m), with the density-of-states mass. It leaves out capture through excited or hydrogen-like states, other vibrations, Auger capture and light, so a real one can be far larger. The carrier is taken to be in its band, though many oxides trap holes by themselves. A host's atom between the sites, with an empty site beside it, has sometimes just swung aside by about 1 Å, with its bonds whole. A small v is a vacancy.", "notes_with_values_in_HSE06_unless_they_name_another_method": ["Some of these results are doubtful; see the notes after them."], "band_gap_eV": {"HSE06": 1.14, "DD-r²SCAN": 1.15, "HISS": 1.42, "r²SCAN": 0.77}, "level_above_valence_band_eV": {"HSE06": 0.42, "DD-r²SCAN": 0.39, "HISS": 0.55, "r²SCAN": 0.22}, "distance_between_the_minima_u½Å": {"HSE06": 6.45, "DD-r²SCAN": 6.25, "HISS": 6.64, "r²SCAN": 6.1}, "longest_move_of_an_atom_Å": {"HSE06": 0.77, "DD-r²SCAN": 0.72, "HISS": 0.79, "r²SCAN": 0.71}, "states": [{"charge": 3, "net_spin_μB": 0, "structure_in_HSE06": "One As lies on a 4-fold site of Si, with 5 Si at 2.42 to 2.99 Å. One Si lies between the sites, with 9 Si at 2.41 to 2.79 Å and 1 As at 2.99 Å. Those two atoms are 2.99 Å apart.", "relaxation_is_a_rough_one_from_an_extended_curve_in": "r²SCAN", "relaxation_energy_eV": {"HSE06": 0.99, "DD-r²SCAN": 0.96, "HISS": 1.11, "r²SCAN": 0.97}, "phonon_energy_meV": {"HSE06": 29, "DD-r²SCAN": 28, "HISS": 29, "r²SCAN": 28}, "Huang_Rhys_factor": {"HSE06": 34.0, "DD-r²SCAN": 34.0, "HISS": 38.0, "r²SCAN": 35.0}}, {"charge": 2, "net_spin_μB": 1, "structure_in_HSE06": "One As lies on a 4-fold site of Si, with 4 Si at 2.40 to 2.45 Å. One Si lies between the sites, with 6 Si at 2.36 to 2.70 Å and 1 As at 2.45 Å. Those two atoms are 2.45 Å apart.", "relaxation_energy_eV": {"HSE06": 0.07, "DD-r²SCAN": 0.04, "HISS": 0.12}, "phonon_energy_meV": {"HSE06": 15, "DD-r²SCAN": 15, "HISS": 17, "r²SCAN": 14}, "Huang_Rhys_factor": {"HSE06": 4.4, "DD-r²SCAN": 2.6, "HISS": 7.0}}], "electron_capture": {"reaction": "As_i(+3) + e⁻ → As_i(+2)", "centre": "attractive", "energy_released_eV": {"HSE06": 0.72, "DD-r²SCAN": 0.76, "HISS": 0.87, "r²SCAN": 0.56}, "barrier_rests_on_an_extended_curve_in": "HISS", "barrier_on_the_curves_eV": {"HSE06": "not found, as the level stops moving", "DD-r²SCAN": "not found, as the level stops moving", "HISS": "0.1 to 0.7, by where the extension begins", "r²SCAN": "not found, as the level stops moving"}, "emitted_light_eV": {"HSE06": 0.65, "DD-r²SCAN": 0.72, "HISS": 0.75}, "no_cross_section": "The curves give none."}, "hole_capture": {"reaction": "As_i(+2) + h⁺ → As_i(+3)", "centre": "repulsive", "energy_released_eV": {"HSE06": 0.42, "DD-r²SCAN": 0.39, "HISS": 0.55, "r²SCAN": 0.22}, "barrier_rests_on_an_extended_curve_in": "r²SCAN", "barrier_on_the_curves_eV": {"HSE06": 0.13, "DD-r²SCAN": 0.12, "HISS": 0.15, "r²SCAN": 0.11}, "absorbed_light_that_frees_the_carrier_eV": {"HSE06": 0.49, "DD-r²SCAN": 0.43, "HISS": 0.67}, "direct_multiphonon_cross_section_at_300_K_cm²": {"HSE06": 1.9e-19, "DD-r²SCAN": 3.5e-19, "HISS": 9.7e-20, "r²SCAN": 8.5e-19}, "its_range_among_the_hybrids_in_decades": 0.6, "in_HSE06": {"coupling_eV_per_u½Å": 0.016, "coupling_taken_at": "As_i(+2)", "Sommerfeld_factor_at_300_K": 0.0025, "coefficient_at_300_K_cm³_per_s": 3e-12, "cross_section_cm²": {"150 K": 3.3e-22, "450 K": 1.9e-18}, "its_activation_energy_near_300_K_eV": 0.17}}, "agreement_between_methods": {"the_level_lies": {"in the gap's lower half": "HSE06, DD-r²SCAN, HISS and r²SCAN"}, "the_electron's_capture_is": {"inverted": "HSE06, DD-r²SCAN and HISS"}, "the_hole's_capture_is": {"not inverted": "HSE06, DD-r²SCAN and HISS"}, "range_of_λ_among_the_hybrids_as_percent_of_its_mean": 20}, "atoms_in_HSE06": {"orbital_that_takes_the_carrier": "By Löwdin's projections at x = 0.43 and one k-point, which can make like atoms differ, it has 26% on Si7 (mostly p), 15% on As1 (mostly p) and 6% on Si1 (mostly p), and 9% on the half of the atoms that is furthest from the defect.", "bonds_and_near_distances_that_change_most_Å_from_+3_to_+2": ["Si7–As1 2.468 → 3.426", "Si8–Si1 2.608 → 3.218", "As1–Si1 2.992 → 2.454", "Si2–Si1 2.410 → 2.690", "Si3–Si1 2.411 → 2.690", "Si7–Si1 2.549 → 2.357"], "columns": "atom | place at x = 0, in Å from the defect's middle | move to x = 1, in Å | moments at x = 0 and 1, in μB", "nearest_atoms": ["Si1 | 1.50 0.00 0.00 | -0.64 -0.26 -0.27 | 0.00 0.07", "As1 | -1.50 0.00 0.00 | -0.03 0.15 0.15 | 0.00 0.07", "Si2 | 2.74 -1.46 1.46 | -0.06 0.11 -0.07 | 0.00 0.01", "Si3 | 2.74 1.46 -1.46 | -0.06 -0.07 0.11 | 0.00 0.01", "Si4 | -2.86 1.42 -1.42 | 0.01 0.03 0.03 | 0.00 0.00", "Si5 | -2.86 -1.42 1.42 | 0.01 0.03 0.03 | 0.00 0.00", "Si6 | -0.07 1.42 1.42 | -0.02 0.10 0.10 | 0.00 0.02", "Si7 | -0.07 -1.42 -1.42 | 0.40 -0.47 -0.47 | 0.00 0.33", "Si8 | 4.10 0.00 0.00 | -0.05 0.00 0.00 | 0.00 0.00", "Si9 | 1.31 -2.79 0.01 | 0.10 -0.07 0.01 | 0.00 0.03", "Si10 | 1.31 -0.01 2.79 | -0.02 0.03 -0.03 | 0.00 0.01", "Si11 | 1.31 0.01 -2.79 | 0.09 0.01 -0.07 | 0.00 0.03", "Si12 | 1.31 2.79 -0.01 | -0.02 -0.03 0.03 | 0.00 0.01"]}, "curves_in_HSE06": {"columns": "x | Q in u½Å | the cell's energy in eV above its own minimum, of As_i(+3) | of As_i(+2). Brackets mark a point that the curve leaves out, as one charge's electrons are changing their state there or before it, and a dash one that wasn't obtained.", "points": ["-0.57 | -3.68 | 2.664 | (2.352)", "-0.45 | -2.92 | 1.452 | (1.230)", "-0.33 | -2.10 | 0.639 | (0.511)", "-0.22 | -1.40 | 0.246 | (0.192)", "0.00 | 0.00 | 0.000 | (0.068)", "0.14 | 0.92 | 0.067 | (0.109)", "0.29 | 1.84 | 0.221 | (0.183)", "0.43 | 2.76 | 0.405 | 0.172", "0.57 | 3.68 | 0.584 | 0.126", "0.71 | 4.60 | 0.741 | 0.069", "0.86 | 5.53 | 0.876 | 0.021", "1.00 | 6.45 | 0.994 | 0.000", "1.39 | 8.94 | (1.365) | 0.239", "1.60 | 10.29 | (1.721) | 0.612", "1.89 | 12.16 | – | 1.334", "2.26 | 14.58 | – | 2.667"]}, "host_crystal": {"primitive_cell_Å": ["0.0000 2.7221 -2.7221", "-2.7221 -2.7221 0.0000", "0.0000 2.7221 2.7221"], "supercell_matrix": [[-3, -6, -3], [-3, 0, 3], [-3, 0, -3]], "nearest_image_Å": 16.3, "means_over_directions_in_HSE06": {"optical_permittivity": 11.22, "static_permittivity": 11.2}, "masses_of_one_band_and_valley_in_HSE06": {"electron": {"density_of_states": 0.32, "harmonic_mean": 0.26}, "hole": {"density_of_states": 0.57, "harmonic_mean": 0.22}}}, "notes_on_the_results": {"notes_with_values_in_HSE06_unless_they_name_another_method": ["The search for starts, in HSE06 or r²SCAN, met a state a little under its own lowest As_i(+3), at this charge or another, in which the host had rearranged further or another defect had formed. That state wasn't taken as a start.", "In As_i(+3) an atom has taken another's site.", "In As_i(+2) the added As has taken a site of Si, and the atom between the sites is the Si that it ousted.", "As_i(+2) is never the lowest charge (a negative U), by at least 0.18 eV: +3 and +1 are equal at 0.04 eV from the valence band's edge.", "The search for starts, in HSE06 or r²SCAN, met a state a little under its own lowest As_i(+2), at this charge or another, in which the host had rearranged further or another defect had formed. That state wasn't taken as a start.", "In HSE06, DD-r²SCAN and r²SCAN the level stops moving along the line before it reaches the conduction band. An excited state, which an extended curve may follow, or other motions could still take it there, so this doesn't show that electrons are captured slowly.", "In HSE06, DD-r²SCAN, HISS and r²SCAN the carrier changes its orbital on the defect between the minima. The curves keep to one orbital, so barriers beyond that change are less sure.", "In HSE06, DD-r²SCAN, HISS and r²SCAN an atom moves by over 0.6 Å, so one straight vibration describes the change only roughly.", "In HISS the range of the electron's barrier includes an extension from a point at which two orbitals seem to mix, which tends to be too high."]}, "run_times": ["HSE06 relaxation and search for lower electronic states in our DFT code, 3 runs (217 atoms): 32 to 41 s each on one H200.", "HSE06 in our DFT code: both charges' relaxations, the points of both curves, and the searches for lower electronic states (217 atoms): 425 s on one H200.", "HSE06 relaxation of the perfect supercell, and band edges in the primitive cell, in our DFT code (216 atoms): 23 s on one H200.", "HSE06 electron–phonon couplings with the band edges in our DFT code (217 atoms): 135 s on one H200.", "DD-r²SCAN in our DFT code: both charges' relaxations, the points of both curves, and the searches for lower electronic states (217 atoms): 925 s on one H200.", "DD-r²SCAN relaxation of the perfect supercell, and band edges in the primitive cell, in our DFT code (216 atoms): 20 s on one H200.", "HISS in our DFT code: both charges' relaxations, the points of both curves, and the searches for lower electronic states (217 atoms): 415 s on one H200.", "HISS relaxation of the perfect supercell, and band edges in the primitive cell, in our DFT code (216 atoms): 29 s on one H100.", "r²SCAN in our DFT code: both charges' relaxations, the points of both curves, and the searches for lower electronic states (217 atoms): 3,660 s on 32 vCPUs (Intel Xeon).", "r²SCAN relaxation of the perfect supercell, and band edges in the primitive cell, in our DFT code (216 atoms): 44 s on 32 vCPUs (AMD EPYC)."]}